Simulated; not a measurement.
{"formula": "C5H6O2S3Se", "space_group": "P2_1/c", "property": "relaxed structure and formation energy", "method": {"name": "r²SCAN+rVV10", "program": "dft", "known_error": "On molecular and organic crystals with hydrogen in our tests, none with a Hubbard U, it put 14 formation energies 0.1 eV per atom below their measured enthalpies, and made volumes 5% too small, on average. Its competing phases and elements may have used any of our builds. Put on one zero, their energies agreed within 0.13 meV per atom in nine of ten, but about one magnetic run in fifty ended in another state."}, "notes": ["The hull is built from a list of measured and predicted phases of these elements, in the same method. Most of those were relaxed by a learned potential and then loosely by DFT, which in a few left the potential's cell as it was.", "The formation energy leaves out zero-point energy, which matters with so much hydrogen.", "The cohesive energy is relative to free atoms, and not to free molecules.", "An organic compound can lie far above the hull and still keep, since its bonds change only over high barriers.", "The groups are judged by their atoms' distances, and leave out bonds to metals.", "A label such as C1 counts that element's sites, in the structure's order.", "Our list of phases has no other structure of this formula, so none was compared."], "caution": "Some of these results are doubtful; see the notes after them.", "values": {"formation_energy_eV_per_atom": -0.178, "energy_above_hull_meV_per_atom": 236, "cohesive_energy_eV_per_atom": 4.31, "band_gap_eV": 1.88, "gap_is_direct": false, "least_direct_gap_eV": 1.94, "density_g_per_cm3": 2.23, "volume_Å3_per_atom": 11.97, "magnetic_order": "none", "covalent_groups_of_non_metals_per_formula_unit": {"C5H6O2S3Se": 1}, "dimensions_of_bonding": 0, "is_polar": false, "nearest_neighbours_Å": {"C–H": 1.09, "O–S": 1.44, "C–S": 1.72, "C–Se": 1.81}, "neighbours": {"C1 and C3": "2 H at 1.09 Å (110° apart), 1 C at 1.52 to 1.53 Å and 1 S at 1.80 to 1.81 Å (C–C–S 105 to 106°)", "C2 and C4": "1 H at 1.09 Å, 2 C at 1.52 to 1.54 Å (C–C–C 107 to 109°) and 1 S at 1.82 to 1.84 Å", "C5": "2 S at 1.72 Å and 1 Se at 1.81 Å", "H1, H2, H3, H4, H5 and H6": "1 C at 1.09 Å", "O1 and O2": "1 S at 1.44 to 1.45 Å", "Se": "1 C at 1.81 Å", "S1": "2 O at 1.44 and 1.45 Å (119° apart) and 2 C at 1.80 and 1.81 Å", "S2 and S3": "2 C at 1.72 to 1.84 Å (96 to 97° apart)"}, "lowest_mixture_of_other_formulas": [{"formula": "H2O", "space_group": "R-3", "share_of_atoms": 0.353, "formation_energy_eV_per_atom": -1.067, "structure_is_from": "the Materials Project"}, {"formula": "C", "share_of_atoms": 0.265}, {"formula": "S", "share_of_atoms": 0.176}, {"formula": "CH4", "space_group": "I-43m", "share_of_atoms": 0.147, "formation_energy_eV_per_atom": -0.258, "structure_is_from": "the Materials Project"}, {"formula": "Se", "share_of_atoms": 0.059}], "energy_above_that_mixture_meV_per_atom": 236}, "measured": ["Measured at an unlisted temperature: a = 11.889 Å, b = 6.861 Å, c = 10.599 Å and β = 100.60° (Molins et al., Acta Crystallographica C, 1993; COD 2001603). The relaxed volume is 4.2% smaller. In the measured cell, the relaxed fractional coordinates put the farthest atom 0.31 Å from its measured place.", "Measured: volume 12.50 Å³/atom (diffraction)."], "structure": {"cell": {"a": 11.843, "b": 6.595, "c": 10.544, "beta": 98.85}, "sites": [["C", "4e", 0.0946, 0.198, 0.0858], ["C", "4e", 0.1946, 0.0585, 0.1305], ["C", "4e", 0.284, 0.1082, 0.6985], ["C", "4e", 0.3041, 0.1859, 0.1391], ["C", "4e", 0.3372, 0.5811, 0.8289], ["H", "4e", 0.0131, 0.1486, 0.111], ["H", "4e", 0.0866, 0.2236, 0.9826], ["H", "4e", 0.1962, 0.5697, 0.5652], ["H", "4e", 0.3272, 0.2045, 0.0433], ["H", "4e", 0.3067, 0.1056, 0.8027], ["H", "4e", 0.3269, -0.0155, 0.6564], ["O", "4e", 0.0862, 0.0568, 0.784], ["O", "4e", 0.1067, 0.6028, 0.0749], ["Se", "4e", 0.4027, 0.7349, 0.9625], ["S", "4e", 0.1314, 0.0636, 0.6639], ["S", "4e", 0.1921, 0.5508, 0.7904], ["S", "4e", 0.4197, 0.044, 0.233]], "relaxed_in": "r²SCAN+rVV10", "before_relaxation": {"source": "a measured one from the Crystallography Open Database", "space_group": "P2_1/c", "cell": {"a": 11.889, "b": 6.861, "c": 10.599, "beta": 100.6}, "sites": [["C", "4e", 0.089, 0.2068, 0.1012], ["C", "4e", 0.1869, 0.0626, 0.1383], ["C", "4e", 0.2906, 0.1209, 0.6979], ["C", "4e", 0.2963, 0.1756, 0.1408], ["C", "4e", 0.3379, 0.5827, 0.8306], ["H", "4e", 0.0134, 0.1563, 0.1343], ["H", "4e", 0.0699, 0.2261, 0.9984], ["H", "4e", 0.1756, 0.5563, 0.5704], ["H", "4e", 0.3095, 0.1977, 0.0437], ["H", "4e", 0.3304, 0.1196, 0.7981], ["H", "4e", 0.3323, 0.0155, 0.6463], ["O", "4e", 0.1083, 0.0624, 0.8039], ["O", "4e", 0.1084, 0.5936, 0.0944], ["Se", "4e", 0.4049, 0.7346, 0.9609], ["S", "4e", 0.1386, 0.0693, 0.6789], ["S", "4e", 0.1917, 0.5402, 0.7992], ["S", "4e", 0.4149, 0.0332, 0.2309]]}}, "notes_on_the_results": {"notes": ["DFT reaches this structure both by itself and after a learned potential has taken the relaxation's first steps. No distortion of lower symmetry was looked for, except any that an order of spins or orbitals brings, so the crystal may be unstable against one.", "The strongest bonds, judged by their lengths, form separate C₅H₆O₂SeS₃ groups, and the shortest contact between those is H–O at 2.20 Å. Between atoms other than H it is C–O at 3.01 Å.", "The formation energy is relative to graphite, H₂ molecules, O₂ molecules, trigonal Se and orthorhombic S₈.", "The relaxed crystal is itself among the listed phases, and the Materials Project or the COD lists a sample in its space group.", "No moments survive from a start with parallel spins.", "The band gap is indirect, from the zone-boundary point k = (0, 0.5, 0.5) to the zone-boundary point k = (0.5, 0, 0). The least direct gap lies at the zone-boundary point k = (0.5, 0, 0). Here k is in the reciprocal axes of the conventional cell.", "In our tests on crystals of molecules, so narrow a gap in r²SCAN+rVV10 was typically 25 to 40% narrower than HSE06's, which may itself be too narrow."]}, "run_times": {"relaxation_and_ground_state": ["The learned potential PET-MAD, first guess at the structure, which DFT may not use (68 atoms): 24 s on 4 vCPUs (Intel Xeon).", "r²SCAN+rVV10 single point, 2 runs (68 atoms, 12 k-points, spin-polarised): 18 to 24 s each on 16 vCPUs (Intel Xeon).", "r²SCAN+rVV10 relaxation, 4 runs (68 atoms): from 22 s (12 k-points, 8 steps) to 60 s (54 k-points, 2 steps) on 16 vCPUs, summing to 2.6 min.", "r²SCAN+rVV10 single point with band energies, 2 runs (68 atoms, 12 k-points): 40 s (bands at 32 k-points) and 70 s (bands at 60 k-points) on 16 vCPUs (Intel Xeon).", "Together these used 84 vCPU-minutes."]}}